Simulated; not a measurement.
{"formula": "YMgPd2Ga2", "space_group": "P-3m1", "property": "orbital make-up of the electronic states", "method": {"name": "r²SCAN, with Löwdin's projections of the states", "program": "our DFT code", "known_error": "In our tests on 61 crystals, our DFT code and VASP agreed within 0.05 eV on a centre and 1 point on a share nine times in ten, but another choice of orbitals often changes a share by 10 to 60% of itself, and typically moves a centre by 0.1 eV, or by 0.3 for an early metal's d and 0.7 for a metal's p."}, "notes": ["Our DFT code projects the states on free atoms' orbitals, made orthogonal by Löwdin's method, and our own script averages over energy, so counts and shares are approximate.", "A shell's centre is the mean energy of the middle 80% of its filled states, over all its element's atoms, and its marks are the means around their 10% and 90% points. Its count includes its share of the bonds, so a formally empty shell has one too.", "Energies are from the Fermi level, and states are counted down to −12 eV, or −17 for Y 4d, Ga 4s and Ga 4p. A shell may have gaps between its marks, so its centre is a mean and needn't be a level. Weight in a distant band can pull a mark far out, and the centre too.", "Densities of states are of both spins, and are converged to about 5%, except beside narrow peaks and in dips. Those at the Fermi level are averaged over about 0.1 eV, so beside a steep edge they take in its tail.", "The rest of the states lies in shells that aren't named, such as most elements' outer s, or in no orbital, as between the atoms. Most metals' empty p shells aren't projected on, so their neighbours' counts and shares take in part of that weight.", "The d shell of Y is wide enough to take in part of the neighbours' states, so its weight in the filled states and at the Fermi level can be too high."], "structure": {"cell": {"a": 4.364, "c": 6.658}, "sites": [["Y", "1a", 0, 0, 0], ["Mg", "1b", 0, 0, 0.5], ["Pd", "2d", "1/3", "2/3", 0.3005], ["Ga", "2d", "1/3", "2/3", 0.7169]], "relaxed_in": "r²SCAN", "starting_structure": "a calculated one from the Alexandria database"}, "values": {"filled_shells": {"Y 4d": {"electrons_per_atom": 1.9, "centre_eV": -2.35, "lower_mark_eV": -6.3, "upper_mark_eV": -0.3}, "Pd 4d": {"electrons_per_atom": 9.3, "centre_eV": -3.51, "lower_mark_eV": -4.8, "upper_mark_eV": -2.3}, "Ga 4s": {"electrons_per_atom": 1.3, "centre_eV": -6.69, "lower_mark_eV": -8.4, "upper_mark_eV": -1.8}, "Ga 4p": {"electrons_per_atom": 2.5, "centre_eV": -2.73, "lower_mark_eV": -5.4, "upper_mark_eV": -0.4}}, "states_at_the_fermi_level_per_eV_per_atom": 0.45, "mean_states_per_eV_per_atom_in_ranges_from_the_fermi_level": {"−1.5 to 0 eV": 0.43, "−0.3 to 0 eV": 0.43, "0 to 0.3 eV": 0.51, "0 to 1.5 eV": 0.44}, "shares_at_the_fermi_level_percent": {"Ga 4p": 45, "Y 4d": 28, "Pd 4d": 16, "Ga 4s": 3, "the rest": 9}, "states_at_the_fermi_level_per_eV_per_atom_of_its_element": {"Y 4d": 0.76, "Pd 4d": 0.21, "Ga 4s": 0.036, "Ga 4p": 0.61}}, "ground_state": {"method": "r²SCAN", "program": "our DFT code", "energy_above_hull_meV_per_atom": 39, "magnetic_order": "none"}, "notes_on_the_results": {"notes": ["Within 1.5 eV of the Fermi level the density of states, per eV and atom and averaged over about 0.1 eV, is highest (0.53) at +0.25 eV. Within 1.5 eV of the Fermi level it is lowest (0.33) at +1.25 eV."]}, "run_times": {"this_property": ["Our DFT code, r²SCAN single point with density of states (6 atoms, 486 k-points, 2,890-point k-mesh for the density of states): 11 s on 16 vCPUs (AMD EPYC)."]}}